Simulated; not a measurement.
{"property": "binding of a point defect to a dislocation", "host": "AlAs", "host_structure": "zinc-blende", "dislocation": "30° Shockley partial", "burgers_vector": "1/6⟨112⟩, 2.32 Å long", "line": "⟨110⟩", "glide_plane": "{111}", "core": "As core", "form": "glide set, with its core atoms paired along the line", "defect": "interstitial Be", "series": ["Interstitials at the 30° Shockley partial (As core) in AlAs, by defect", "Interstitial Be at the dislocations of AlAs, by dislocation"], "definition": "The defect's energy in the perfect crystal less that at its best place found at the core, each over the same cell without it, so that a positive value means attraction. The defect is defined by the atoms added and removed, and may take any shape. The main value has the Fermi level at the middle of each method's own gap, and on each side the charge that HSE06 makes stable there, among those found. The cores' own bands keep their filling.", "cell": "A periodic cell of 576 atoms, 16.1 Å long along the line, has two straight dislocations of opposite sign, joined by a ribbon of intrinsic stacking fault. Each lies 19 Å from the nearest other, and the cell was strained to cancel its mean stress, except along the line. The two cores are chemically unlike, and can carry opposite charges, which shifts each one's electrostatic potential. One dislocation takes the defect.", "method": "Plane-wave PAW DFT in our DFT code, at 0 K, with no vibrations or spin–orbit coupling. Every run has a cutoff of 330 eV (the middle of its fade, and below the program's default for many elements), with our DFT code's larger frozen core for As, and Gaussian smearing of 0.01 eV. r²SCAN relaxed the structures, at its own lattice. The values in HSE06 and a dielectric-dependent r²SCAN hybrid (12.1% exact exchange, which is 1/ε∞ in r²SCAN) are single points on those. Each supercell's energy follows our DFT code's search for lower electronic states, magnetic ones included. The reference is a perfect supercell of 576 atoms with the same length along the line. Forces are under 0.02 eV/Å, at the k-point (¼, ¼, ¼). Charged cells have Kumagai and Oba's correction, with r²SCAN's static permittivity (a mean of 10.3), and the two cells are aligned by the potential at the atoms farthest from the cores. A charge counts only where our own test finds its carriers bound to the defect, and not spread through the cell or along a core. A carrier that only a hybrid's own relaxation would trap is missed.", "search": "At the core the learned potential PET-MAD made 96 relaxations, from unlike hollows and other places and from random leaps. At each charge of the main search another learned potential relaxed 76 starts. In 112 more in all, the interstitial had changed places with a near atom. DFT relaxed 26 structures: the lowest of those, and at other charges its own lowest. The perfect crystal was searched likewise, with 18 in DFT.", "known_errors": "This kind of calculation missed its small check against measurements. In Si, r²SCAN binds neutral O 44% and neutral B 90% more strongly than measured, and neutral Au 53% more weakly, though measurements average over sites. A weaker check of sites, mostly against images of nitride alloys, passed with 9 of 10: in eight cases in GaN, AlN and diamond (four from one experiment) r²SCAN puts the solute on the observed side of the core, as its size alone would, and in GaN it picks the dislocation that gathers more Al, but not the one that gathers more Mg. Binding energies in other hosts, and the charge levels, are unchecked. In 15 repeats, a cell with 1.8 times the atoms changed r²SCAN's binding by 0.025 eV (3%) on average, and by up to 0.08 eV (20%) for a charged dopant in GaAs. In 5, a longer line changed it by 0.016 eV (1%) on average. In 29 random cases, two searches from different seeds, one twice as wide and neither with exchanges of atoms, gave main values within 0.05 eV in 25. For a vacancy and an interstitial in SiC they differed by 0.6 and 0.7 eV (19 and 66%). In 6 cases the energy at some charge differed by over 0.1 eV, so the other charges and the levels are less sure. On 67 bindings in 14 semiconductors, r²SCAN in VASP differed by 0.024 eV (2%) on average, and at most by 0.18 eV (43%), for Cu in InP. That leaves out five in which VASP ended in another spin state, and those in which it gave no value. In 58 tests of r²SCAN, PBEsol and RPBE on small cells, these settings gave forces within 0.5% of those at 600 eV with the default cores.", "doubts": ["Some of these results are doubtful; see the notes after them."], "charge": {"at_the_core": 0, "in_the_perfect_crystal": 2}, "binding_energy_eV": {"r²SCAN": 2.21, "HSE06": 1.94, "dielectric-dependent r²SCAN hybrid": 2.2}, "by_charge": {"+2": {"r²SCAN at the core": "4 As + 2 Al at 2.32–2.87 Å, 0.0 μB, and metastable, as freeing carriers to a band gains 0.61 eV", "r²SCAN in the perfect crystal": "4 As + 6 Al at 2.39–2.94 Å, 0.0 μB"}, "+1": {"r²SCAN at the core": "4 As + 2 Al at 2.33–2.86 Å, 1.0 μB, and metastable, as freeing carriers to a band gains 1.36 eV", "r²SCAN in the perfect crystal": "3 As + 3 Al at 2.31–2.48 Å, 1.0 μB"}, "0": {"r²SCAN at the core": "3 As at 2.16–2.53 Å, 0.0 μB", "r²SCAN in the perfect crystal": "4 As + 1 Al at 2.17–2.49 Å, 0.0 μB", "binding_eV": {"r²SCAN": 2.93, "HSE06": 2.77}}, "−1": {"r²SCAN at the core": "3 As at 2.14–2.62 Å, 1.0 μB, but not stable while the clean core is neutral, so the core itself may hold these carriers", "r²SCAN in the perfect crystal": "3 As + 1 Al at 2.19–2.47 Å, 1.0 μB, and metastable, as freeing carriers to a band gains 0.28 eV"}, "−2": {"r²SCAN at the core": "3 As + 1 Al at 2.09–2.47 Å, 0.0 μB, but not stable while the clean core is neutral, so the core itself may hold these carriers", "r²SCAN in the perfect crystal": "3 As + 3 Al at 2.25–2.61 Å, 0.0 μB, and metastable, as freeing carriers to a band gains 0.64 eV"}}, "charge_levels": {"about": "Transitions between the charges that count, in eV above the perfect crystal's valence edge, so with no shallow, hydrogen-like ones. HSE06 has only the charges that r²SCAN makes stable, or nearly so, in or near its gap, at the core or in the crystal. The core's are given only within the window in which the clean core stays neutral, as judged by the clean array's bands and by opening a bond to trap two carriers.", "r²SCAN": {"crystal's_gap": 1.81, "in_the_perfect_crystal": {"+2/0": 1.27}, "window": [0.69, 1.05], "at_the_core": "none found", "binding_eV_with_the_Fermi_level_at_the_window's_ends": [1.78, 2.5]}, "HSE06": {"crystal's_gap": 2.09, "in_the_perfect_crystal": {"+2/0": 1.46}, "window": [0.68, 1.34], "at_the_core": "none found", "binding_eV_with_the_Fermi_level_at_the_window's_ends": [1.21, 2.53]}}, "structures_in_r²SCAN": {"about": "Of the main states. Atoms are given in Å from the guest, with z along the line, and at the core y normal to {111}. The crystal's nearest neighbours are 2.46 Å apart. An interstitial's clean site is the six nearest atoms of the clean cell. A Löwdin charge depends on its basis, and suits only a comparison of the two places.", "clean_core": {"period_ang": 8.03, "in_8.03_ang_of_line": {"rings_of_3_4_5_or_7_atoms": {"5": 3}, "atoms_without_their_four_usual_neighbours": {"As bonded to 3 Al and 1 As": 2}}, "shortest_and_longest_bonds_ang": {"Al–As": [2.41, 2.55], "As–As": [2.53, 2.53]}, "least_and_greatest_bond_angle_deg": [91, 125]}, "at_the_core": {"ang_from_the_core's_middle": 1.2, "side": "the extra half-plane's (compressed)", "clean_site's_Voronoi_volume_percent_over_the_crystal's": 2.2, "nearest_atoms": "3 As at 2.16–2.53 Å", "host_atoms_that_moved_over_0.3_bonds": 1, "Lowdin_charge_e": 1.4, "moment_added_to_the_cell_muB": 0.0, "atoms": ["Be 0.00 0.00 0.00", "As -0.74 0.16 -2.02", "As -0.67 0.18 2.06", "As 2.51 0.32 -0.17", "Al 1.49 1.21 1.96", "Al 1.43 1.19 -2.29", "Al -0.73 -2.26 -1.86", "As 0.42 -3.02 0.17", "Al -0.71 -2.23 2.23", "Al -2.86 1.18 -1.44", "Al 2.71 -2.17 -0.02", "Al -2.82 1.20 2.55", "As 1.16 3.59 1.39", "As -4.02 0.34 0.56", "Al -0.10 4.36 -0.70"]}, "in_the_perfect_crystal": {"nearest_atoms": "4 As + 6 Al at 2.39–2.94 Å", "host_atoms_that_moved_over_0.3_bonds": 0, "Lowdin_charge_e": 1.48, "moment_added_to_the_cell_muB": 0.0, "charge_correction_eV": 0.29, "atoms": ["Be 0.00 0.00 0.00", "As 2.25 0.80 0.00", "As 0.00 -2.39 0.00", "As -1.13 0.80 -1.95", "As -1.13 0.80 1.96", "Al 2.40 -1.70 0.00", "Al 1.20 1.70 -2.07", "Al -1.20 -1.70 -2.07", "Al 1.20 1.70 2.08", "Al -1.20 -1.69 2.08", "Al -2.40 1.70 0.00"]}}, "notes_on_the_results": {"doubts": ["With the guest taken out again, the dislocation relaxed up to 0.18 eV below the clean cell in r²SCAN. In every method such a fall is taken off the binding of each state whose core has changed in that way, which the main one's hasn't. A state that is only about halfway there is unsure by the whole fall, and a level includes any difference between its two charges' falls."]}, "run_times": ["r²SCAN relaxation of the host alone in the dipole's cell, with a search for lower electronic states, in our DFT code (576 atoms): 28 s on one H100.", "a search of a defect's sites and shapes, with the learned potential PET-MAD, 2 runs (576 atoms): 265 to 293 s each on 16 vCPUs (AMD EPYC, Intel Xeon).", "r²SCAN relaxation of the defect in the dipole's cell, with a search for lower electronic states, in our DFT code, 26 runs (577 atoms): 28 to 156 s each on one H100.", "relaxations with a learned potential, and not DFT, 14 runs (577 atoms): 4 to 25 s each on one shared H100.", "r²SCAN relaxation of the host after the guest has left, in the dipole's cell, with a search for lower electronic states, in our DFT code, 8 runs (576 atoms): 37 to 85 s each on one H100.", "HSE06 single point of the defect in the dipole's cell, with a search for lower electronic states, in our DFT code, 2 runs (577 atoms): 49 to 51 s each on one H100.", "HSE06 single point of the host alone in the dipole's cell, with a search for lower electronic states, in our DFT code (576 atoms): 48 s on one H100.", "r²SCAN relaxation of carriers that the clean core traps, in the dipole's cell, with a search for lower electronic states, in our DFT code, 2 runs (576 atoms): 32 to 42 s each on one H100.", "HSE06 single point of carriers that the clean core traps, in the dipole's cell, with a search for lower electronic states, in our DFT code (576 atoms): 60 s on one H100.", "dielectric-dependent r²SCAN hybrid single point of the defect in the dipole's cell, with a search for lower electronic states, in our DFT code (577 atoms): 69 s on one H100.", "dielectric-dependent r²SCAN hybrid single point of the host alone in the dipole's cell, with a search for lower electronic states, in our DFT code (576 atoms): 67 s on one H100.", "r²SCAN relaxation of the host alone in the perfect supercell, with a search for lower electronic states, in our DFT code (576 atoms): 24 s on one H100.", "r²SCAN relaxation of the defect in the perfect supercell, with a search for lower electronic states, in our DFT code, 18 runs (577 atoms): 28 to 121 s each on one H100.", "HSE06 single point of the defect in the perfect supercell, with a search for lower electronic states, in our DFT code, 4 runs (577 atoms): 50 to 57 s each on one H100.", "HSE06 single point of the host alone in the perfect supercell, with a search for lower electronic states, in our DFT code (576 atoms): 50 s on one H100.", "dielectric-dependent r²SCAN hybrid single point of the defect in the perfect supercell, with a search for lower electronic states, in our DFT code (577 atoms): 69 s on one H100.", "dielectric-dependent r²SCAN hybrid single point of the host alone in the perfect supercell, with a search for lower electronic states, in our DFT code (576 atoms): 72 s on one H100."]}